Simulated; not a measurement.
{"material": "amorphous Ta₃₅La₃₄Hf₃₁ oxide", "nominal_atomic_percent": {"Hf": 10.32, "La": 11.31, "O": 66.72, "Ta": 11.65}, "how_its_cells_were_made": "The learned potential PET-MAD-S 1.6 cooled 6 melts of about 99 atoms (starting temperature 4400 to 4500 K) at 96 to 99 K/ps, with its pressure corrected to DFT's, to 45% of their starting temperature, and then to 300 K in a few ps. VASP, in r²SCAN+rVV10 without spin, then relaxed each glass's atoms and volume at 0 K. Springs kept the hot anions from pairing. So fast a quench leaves more disorder than a real glass has, and the composition may really crystallise or unmix.", "cells": 6, "density": {"method": "The volume that VASP's r²SCAN+rVV10 gave after the learned potential's quench.", "known_error": "It was 4% from the measured density (root mean square) in 45 oxide glasses and dense films.", "g_per_cm3": 7.73}, "thermal_conductivity": {"method": "Calculated by the harmonic theory of Allen and Feldman, in r²SCAN+rVV10 without spin, by our plane-wave PAW DFT code. That relaxed each cell's atoms again at its volume, to 0.003 eV/Å, and found its force constants by perturbation theory, at 500 eV and Γ. They were interpolated to 4×4×4 wavevectors, with the long-ranged forces of the Born charges. A mode's diffusivity sums its couplings to the others by the heat flux, and we gave that sum's delta function a Gaussian's standard deviation of 0.98 to 1.1 meV, which is four spacings of the lower half of the modes. The modes have Bose–Einstein statistics, and the structure is frozen at every temperature. Anharmonicity, the long free paths of sound waves, any electrons' heat and a film's interfaces are left out.", "known_error": "It usually reads low, and it failed its check on films. For about 55 bulk oxide glasses at room temperature, it gave a median 0.8 of the measured value, and 0.65 to 1.1 for eight in ten. About a quarter of those were measured as diffusivities, which we multiplied by our own heat capacities. For 19 oxide and nitride films the median was 0.8 too, but that range was 0.5 to 1.6, and it predicted the changes between one laboratory's films no better than assuming none. In–Zn and In–Ga–Zn oxides read 0.45 to 0.75, and no oxide of Hf or Zr could be checked. Other temperatures are nearly unchecked, and the cold values can be much lower still, as Si₃N₄'s was at 100 K.", "numerical_tests": "In tests on three to fourteen oxide cells each, other k-points, a higher cutoff or HSE06 moved the value at 300 K by under 2%. Twice the atoms moved Al₂O₃'s by 2%, and SiO₂'s by −1 ± 8%. VASP's force constants, with our own sum, agreed within 3% in two cells.", "cautions": ["Some of these results are doubtful; see the notes after them."], "at_300_k_w_per_m_k": 0.701, "its_standard_error_over_the_cells": 0.02, "by_cell_at_300_k_w_per_m_k": {"1": 0.725, "2": 0.727, "3": 0.723, "4": 0.636, "5": 0.662, "6": 0.73}, "thermal_diffusivity_at_300_k_mm2_per_s": 0.309, "by_temperature_w_per_m_k": {"100 K": 0.37, "150 K": 0.495, "200 K": 0.586, "250 K": 0.653, "300 K": 0.701, "400 K": 0.761, "500 K": 0.794, "600 K": 0.814}, "notes_on_the_results": {"cautions": ["In cell 1, some interpolated modes away from Γ are imaginary, and are left out."]}}, "minimum_thermal_conductivity": {"method": "Cahill and Pohl's formula, for comparison, with the speeds of sound from Voigt's averages of VASP's r²SCAN+rVV10 elastic constants. For those a learned potential proposed how the ions follow a strain.", "known_error": "For about 75 oxides and nitrides, the value at 300 K was a median 1.0 times the measured one, and 0.7 to 1.6 for eight in ten. Such cells' Young's moduli average about a fifth under the measured ones, so the speeds are probably a tenth low.", "longitudinal_and_transverse_speeds_km_per_s": [4.36, 2.19], "at_300_k_w_per_m_k": 0.77, "at_high_temperature_w_per_m_k": 0.83}, "thermodynamics": {"method": "Our harmonic sums over the same r²SCAN+rVV10 modes of our DFT code, at constant volume.", "known_error": "They weren't checked against measurements. They leave out anharmonicity, expansion, the glass transition and the configurational entropy.", "heat_capacity_j_per_g_k": {"100 K": 0.134, "150 K": 0.192, "200 K": 0.236, "250 K": 0.269, "300 K": 0.293, "400 K": 0.323, "500 K": 0.34, "600 K": 0.351}, "vibrational_entropy_at_300_k_j_per_k_and_mole_of_atoms": 22.1, "zero_point_energy_mev_per_atom": 64.3}, "vibrations": {"method": "Our sums over the same harmonic r²SCAN+rVV10 modes and Allen–Feldman diffusivities of our DFT code, with the cells pooled. A participation ratio is 1 where all atoms share a mode's energy equally.", "known_error": "They weren't checked against measurements. In four cells of various glasses, VASP's wavenumbers agreed within about 5 cm⁻¹ (root mean square). So small a cell describes the lowest band poorly, and overstates a localised mode's participation ratio.", "columns": ["per cent of the modes", "their mean diffusivity in mm²/s", "per cent of the conductivity at 300 K", "their mean participation ratio at Γ", "per cent of the infrared intensity at Γ, by the Born charges of every cell"], "by_wavenumber_per_cm": {"0 to 50": [2.9, 0.656, 7.8, 0.19, 0.2], "50 to 100": [9.9, 0.433, 17.7, 0.25, 1.1], "100 to 150": [10.6, 0.362, 15.5, 0.29, 2.7], "150 to 200": [9.6, 0.266, 10.1, 0.35, 4.2], "200 to 250": [8.7, 0.222, 7.4, 0.36, 6.7], "250 to 300": [7.3, 0.254, 6.8, 0.34, 10.8], "300 to 350": [7.2, 0.274, 6.8, 0.33, 14.3], "350 to 400": [6.9, 0.281, 6.2, 0.33, 11.4], "400 to 450": [6.2, 0.28, 5.2, 0.29, 8.1], "450 to 500": [5.1, 0.268, 3.8, 0.26, 7.9], "500 to 550": [4.9, 0.262, 3.3, 0.22, 6.5], "550 to 600": [4.9, 0.264, 3.0, 0.23, 7.8], "600 to 650": [4.1, 0.278, 2.4, 0.23, 6.3], "650 to 700": [3.1, 0.288, 1.7, 0.22, 4.1], "700 to 750": [2.6, 0.32, 1.4, 0.21, 3.4], "750 to 800": [2.4, 0.21, 0.8, 0.14, 2.3], "800 to 850": [2.0, 0.091, 0.2, 0.1, 1.1], "850 to 900": [1.2, 0.042, 0.1, 0.05, 0.7], "900 to 950": [0.3, 0.031, 0.0, 0.04, 0.3], "950 to 1000": [0.1, 0.009, 0.0, 0.02, 0.1]}}, "dielectric_response": {"method": "Perturbation theory in r²SCAN+rVV10 by our DFT code, on a shifted 2×2×2 mesh, with the ions' part from the harmonic modes at Γ. One soft mode can dominate that part in a cell, so these are medians over every cell.", "known_error": "These weren't themselves checked against measurements. In 356 oxide cells both constants were a median 2% above those of a method in VASP, whose static constant erred by about 25% against measured oxides. That one was 1.6 to 1.8 times too high for five of nine films with much La or Zr, and only 0.4 to 0.6 of the four highest measured constants, those of Nb₂O₅, SrTa₂O₆, LaLuO₃ and a bismuth borate.", "electronic_dielectric_constant": 4.22, "static_dielectric_constant": 20.7, "mean_born_charges_e": {"Hf": 4.9, "La": 4.34, "O": -2.48, "Ta": 5.61}}, "run_times": ["r²SCAN+rVV10 relaxation, perturbation theory with a field and Allen–Feldman sums in our DFT code, 6 runs (96 to 102 atoms): 699 to 921 s each on 16 vCPUs (AMD EPYC)."]}